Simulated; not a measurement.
{"formula": "Ag3GeF7", "space_group": "Cm", "property": "infrared spectrum", "method": {"name": "r²SCAN, from the harmonic vibrations at Γ and the Born charges", "program": "dft", "known_error": "In our tests of r²SCAN on 200 measured infrared and Raman lines of 41 crystals, half of the frequencies were within 1.6% and nine in ten within 7%, soft ones worst, but no intensity was compared with a measurement."}, "notes": ["By symmetry, the optical modes are 17A′ + 13A″, seen in both Raman and infrared spectra.", "Only a few kinds of bond are examined in naming a mode's motion, so it may also stretch others.", "The lines are at their harmonic, transverse frequencies. Stability away from Γ wasn't calculated. Intensities are areas, averaged over directions and for a mole of the formula as it's written. A relative one has the largest as 100. Brackets give the direction of the field that is absorbed. Only the main shares of the kinetic energy are given.", "The remaining notes are on the crystal's structure and ground state.", "r²SCAN puts Cu's and Ag's filled d levels too high, so such a compound's gap is typically 1 to 2 eV too narrow, and can close."], "caution": "Some of these results are doubtful; see the notes after them.", "values": {"infrared_active_lines": 30, "strongest_line_cm-1": 592, "its_intensity_km_per_mol": 297, "total_intensity_km_per_mol": 2143, "highest_polar_longitudinal_frequency_cm-1": 634, "lines": [{"frequency_cm-1": 38, "symmetry": "A″ (∥ b)", "relative_intensity": 5, "raman_active": true, "kinetic_energy": "F 54%, Ag 43%"}, {"frequency_cm-1": 46, "symmetry": "A′ (⊥ b)", "relative_intensity": 3, "raman_active": true, "kinetic_energy": "Ag 87%"}, {"frequency_cm-1": 50, "symmetry": "A″ (∥ b)", "relative_intensity": 8, "raman_active": true, "kinetic_energy": "Ag 68%, F 30%"}, {"frequency_cm-1": 72, "symmetry": "A′ (⊥ b)", "relative_intensity": 25, "raman_active": true, "kinetic_energy": "F 65%, Ag 30%"}, {"frequency_cm-1": 86, "symmetry": "A″ (∥ b)", "relative_intensity": 0, "raman_active": true, "kinetic_energy": "Ag 73%, F 26%"}, {"frequency_cm-1": 90, "symmetry": "A′ (⊥ b)", "relative_intensity": 3, "raman_active": true, "kinetic_energy": "Ag 90%"}, {"frequency_cm-1": 90, "symmetry": "A″ (∥ b)", "relative_intensity": 0, "raman_active": true, "kinetic_energy": "Ag 78%, F 21%"}, {"frequency_cm-1": 96, "symmetry": "A′ (⊥ b)", "relative_intensity": 24, "raman_active": true, "kinetic_energy": "F 52%, Ag 37%"}, {"frequency_cm-1": 99, "symmetry": "A′ (⊥ b)", "relative_intensity": 4, "raman_active": true, "kinetic_energy": "F 82%", "motion": "turns GeF₆ groups"}, {"frequency_cm-1": 108, "symmetry": "A″ (∥ b)", "relative_intensity": 12, "raman_active": true, "kinetic_energy": "Ag 44%, F 41%"}, {"frequency_cm-1": 117, "symmetry": "A″ (∥ b)", "relative_intensity": 3, "raman_active": true, "kinetic_energy": "F 83%, Ag 16%", "motion": "turns GeF₆ groups"}, {"frequency_cm-1": 120, "symmetry": "A′ (⊥ b)", "relative_intensity": 7, "raman_active": true, "kinetic_energy": "F 50%, Ge 26%, Ag 25%"}, {"frequency_cm-1": 162, "symmetry": "A′ (⊥ b)", "relative_intensity": 3, "raman_active": true, "kinetic_energy": "Ag 83%, F 16%"}, {"frequency_cm-1": 209, "symmetry": "A′ (⊥ b)", "relative_intensity": 1, "raman_active": true, "kinetic_energy": "F 97%", "motion": "bends GeF₆ groups"}, {"frequency_cm-1": 216, "symmetry": "A″ (∥ b)", "relative_intensity": 4, "raman_active": true, "kinetic_energy": "F 95%", "motion": "bends GeF₆ groups"}, {"frequency_cm-1": 230, "symmetry": "A″ (∥ b)", "relative_intensity": 1, "raman_active": true, "kinetic_energy": "F 97%", "motion": "bends GeF₆ groups"}, {"frequency_cm-1": 306, "symmetry": "A′ (⊥ b)", "relative_intensity": 0, "raman_active": true, "kinetic_energy": "F 97%", "motion": "bends GeF₆ groups"}, {"frequency_cm-1": 310, "symmetry": "A″ (∥ b)", "relative_intensity": 36, "raman_active": true, "kinetic_energy": "F 88%", "motion": "bends GeF₆ groups"}, {"frequency_cm-1": 321, "symmetry": "A′ (⊥ b)", "relative_intensity": 60, "raman_active": true, "kinetic_energy": "F 62%, Ge 37%", "motion": "bends GeF₆ groups"}, {"frequency_cm-1": 322, "symmetry": "A′ (⊥ b)", "relative_intensity": 15, "raman_active": true, "kinetic_energy": "F 90%", "motion": "bends GeF₆ groups"}, {"frequency_cm-1": 333, "symmetry": "A″ (∥ b)", "relative_intensity": 68, "raman_active": true, "kinetic_energy": "F 80%, Ge 20%", "motion": "bends GeF₆ groups"}, {"frequency_cm-1": 334, "symmetry": "A′ (⊥ b)", "relative_intensity": 53, "raman_active": true, "kinetic_energy": "F 81%, Ge 19%", "motion": "bends GeF₆ groups"}, {"frequency_cm-1": 353, "symmetry": "A″ (∥ b)", "relative_intensity": 0, "raman_active": true, "kinetic_energy": "F 85%", "motion": "stretches Ag–F"}, {"frequency_cm-1": 370, "symmetry": "A′ (⊥ b)", "relative_intensity": 57, "raman_active": true, "kinetic_energy": "F 91%", "motion": "stretches Ag–F"}, {"frequency_cm-1": 445, "symmetry": "A′ (⊥ b)", "relative_intensity": 4, "raman_active": true, "kinetic_energy": "F 99%", "motion": "stretches Ge–F antisymmetrically"}, {"frequency_cm-1": 467, "symmetry": "A″ (∥ b)", "relative_intensity": 6, "raman_active": true, "kinetic_energy": "F 99%", "motion": "stretches Ge–F antisymmetrically"}, {"frequency_cm-1": 553, "symmetry": "A′ (⊥ b)", "relative_intensity": 97, "raman_active": true, "kinetic_energy": "F 74%, Ge 26%", "motion": "stretches Ge–F antisymmetrically"}, {"frequency_cm-1": 569, "symmetry": "A′ (⊥ b)", "relative_intensity": 91, "raman_active": true, "kinetic_energy": "F 81%, Ge 19%", "motion": "stretches Ge–F"}, {"frequency_cm-1": 592, "symmetry": "A″ (∥ b)", "relative_intensity": 100, "raman_active": true, "kinetic_energy": "F 75%, Ge 25%", "motion": "stretches Ge–F antisymmetrically"}, {"frequency_cm-1": 615, "symmetry": "A′ (⊥ b)", "relative_intensity": 33, "raman_active": true, "kinetic_energy": "F 93%", "motion": "stretches Ge–F"}]}, "structure": {"cell": {"a": 7.933, "b": 7.545, "c": 5.74, "beta": 116.8}, "sites": [["Ag", "2a", 0, 0, 0], ["Ag", "4b", 0.0199, 0.2334, 0.4023], ["Ge", "2a", 0.5078, 0, 0.9138], ["F", "2a", -0.0115, 0, 0.6073], ["F", "2a", 0.3855, 0, 0.1173], ["F", "2a", 0.6434, 0, 0.7306], ["F", "4b", 0.1632, 0.3291, 0.1262], ["F", "4b", 0.359, 0.1709, 0.7092]], "relaxed_in": "r²SCAN", "starting_structure": "a calculated one from the Alexandria database"}, "ground_state": {"method": "r²SCAN", "program": "dft", "energy_above_hull_meV_per_atom": 26, "magnetic_order": "none"}, "notes_on_the_results": {"notes": ["The second strongest line, at 553 cm⁻¹, is 97% as strong as the strongest, so a small error could make them change places.", "The Born charges, as means over directions and each element's atoms, are 1.34 for Ag, 3.74 for Ge and −1.11 for F. A line's dipole needn't follow from the mean Born charges, since their principal values run from 0.90 to 1.65 for Ag and from −1.55 to −0.67 for F.", "The remaining notes are on the crystal's structure and ground state.", "The crystal's relaxation moved far from the starting structure."]}, "run_times": {"this_property": ["r²SCAN DFPT Γ-point phonons, permittivity and Born charges with their ground state (11 atoms, 100 k-points, further k-points of its own for the field's response): 59 s on 16 vCPUs (AMD EPYC)."]}}